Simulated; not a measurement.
{"series": "on α-cristobalite SiO₂(101) with 4.9 single silanols per nm²: a precursor of Al binds at O–H and loses Me as CH₄", "what_changes": "the rest of the precursor", "about": "These values are gathered from the members' own records, and the series may have further members that aren't given here. A pair of members is compared in the methods that have both. The methods disagree on it if two put it in opposite orders, each by more than any stated margin, and it's otherwise too close to tell if one is within that margin. Signs are counted likewise. A percentage is null where the mean size is within the margin. Agreement between methods doesn't show that they're right.", "quantities": [{"quantity": "the barrier from the lowest earlier minimum on the surface to the saddle, in eV", "methods_and_checks": ["Plane-wave PAW DFT on slabs in the DFT code, with no zero-point terms. A learned potential proposed the structures, r²SCAN+rVV10 converged them, and any other method is a single point on those. This sort of step missed our check against measurements. Against 4 measured apparent activation energies, of silanes with silica's OH and of water with Al–CH₃, with zero-point terms added, r²SCAN+rVV10 was off by 0.27 eV on average (31% of their mean size), and too low in 2. On the same structures the error was 0.26 eV (30%) in HSE06-D3(BJ), 0.28 eV (33%) in rev-vdW-DF2, 0.48 eV (56%) in RPBE. Of 5 differences over 0.3 eV between those cases, r²SCAN+rVV10 had the right sign in 3, and was off by 0.45 eV (55%) on average. One reference was measured in supercritical CO₂, and one is our slope through two measured rates. No barrier of a metal precursor, or on a nitride, was checked. As a rough test of energies, one molecule's ligand exchanges in r²SCAN+rVV10 released this share of a whole cycle's measured heat, which includes the film's condensation: 72% for Al₂O₃. RPBE has no dispersion term, so can put a state that dispersion binds, as it does a large adsorbed molecule, far too high. The methods' agreement is therefore also counted without it. A value “on a cluster” is a hybrid's on the slab, corrected to the named method on a cluster that is cut from it, and so isn't independent of that hybrid's."], "members": [{"member": "AlMe₂(OiPr) monomer", "r²SCAN+rVV10": 0.57, "CCSD(T) on a cluster": 0.7, "HSE06-D3(BJ)": 0.57, "rev-vdW-DF2": 0.54, "RPBE": 0.57, "ωB97M-V": 0.68}, {"member": "AlMe₂Cl monomer", "r²SCAN+rVV10": 0.67, "CCSD(T) on a cluster": 0.85, "HSE06-D3(BJ)": 0.7, "rev-vdW-DF2": 0.65, "RPBE": 0.55, "ωB97M-V": 0.83}, {"member": "AlMe₃ monomer", "r²SCAN+rVV10": 0.49, "CCSD(T) on a cluster": 0.64, "HSE06-D3(BJ)": 0.51, "rev-vdW-DF2": 0.47, "RPBE": 0.41, "ωB97M-V": 0.62}], "agreement": {"margin": 0.03, "all methods but CCSD(T) on a cluster and RPBE": {"on_each_member's_sign": {"agree": 3, "disagree": 0}, "on_each_pair's_order": {"agree": 3, "disagree": 0}}, "all methods": {"on_each_member's_sign": {"agree": 3, "disagree": 0}, "on_each_pair's_order": {"agree": 2, "disagree": 0, "too_close_to_tell": 1}}, "HSE06-D3(BJ) against r²SCAN+rVV10": {"on_each_member's_sign": {"agree": 3, "disagree": 0}, "on_each_pair's_order": {"agree": 3, "disagree": 0}, "mean_difference": 0.0167, "mean_absolute_difference_as_percent_of_the_mean_size": 2.9, "mean_absolute_difference_in_changes_between_members_as_percent_of_their_mean_size": 16.7}, "rev-vdW-DF2 against r²SCAN+rVV10": {"on_each_member's_sign": {"agree": 3, "disagree": 0}, "on_each_pair's_order": {"agree": 3, "disagree": 0}, "mean_difference": -0.0233, "mean_absolute_difference_as_percent_of_the_mean_size": 4.0, "mean_absolute_difference_in_changes_between_members_as_percent_of_their_mean_size": 5.6}, "ωB97M-V against r²SCAN+rVV10": {"on_each_member's_sign": {"agree": 3, "disagree": 0}, "on_each_pair's_order": {"agree": 3, "disagree": 0}, "mean_difference": 0.133, "mean_absolute_difference_as_percent_of_the_mean_size": 23.1, "mean_absolute_difference_in_changes_between_members_as_percent_of_their_mean_size": 27.8}, "CCSD(T) on a cluster against r²SCAN+rVV10": {"on_each_member's_sign": {"agree": 3, "disagree": 0}, "on_each_pair's_order": {"agree": 3, "disagree": 0}, "mean_difference": 0.153, "mean_absolute_difference_as_percent_of_the_mean_size": 26.6, "mean_absolute_difference_in_changes_between_members_as_percent_of_their_mean_size": 27.8}, "RPBE against r²SCAN+rVV10": {"on_each_member's_sign": {"agree": 3, "disagree": 0}, "on_each_pair's_order": {"agree": 2, "disagree": 0, "too_close_to_tell": 1}, "mean_difference": -0.0667, "mean_absolute_difference_as_percent_of_the_mean_size": 11.6, "mean_absolute_difference_in_changes_between_members_as_percent_of_their_mean_size": 66.7}}}, {"quantity": "the largest rise on the whole way from the reactants to the products, any desorption included, in eV", "methods_and_checks": ["Plane-wave PAW DFT on slabs in the DFT code, with no zero-point terms. A learned potential proposed the structures, r²SCAN+rVV10 converged them, and any other method is a single point on those. This sort of step missed our check against measurements. Against 4 measured apparent activation energies, of silanes with silica's OH and of water with Al–CH₃, with zero-point terms added, r²SCAN+rVV10 was off by 0.27 eV on average (31% of their mean size), and too low in 2. On the same structures the error was 0.26 eV (30%) in HSE06-D3(BJ), 0.28 eV (33%) in rev-vdW-DF2, 0.48 eV (56%) in RPBE. Of 5 differences over 0.3 eV between those cases, r²SCAN+rVV10 had the right sign in 3, and was off by 0.45 eV (55%) on average. One reference was measured in supercritical CO₂, and one is our slope through two measured rates. No barrier of a metal precursor, or on a nitride, was checked. As a rough test of energies, one molecule's ligand exchanges in r²SCAN+rVV10 released this share of a whole cycle's measured heat, which includes the film's condensation: 72% for Al₂O₃. RPBE has no dispersion term, so can put a state that dispersion binds, as it does a large adsorbed molecule, far too high. The methods' agreement is therefore also counted without it. A value “on a cluster” is a hybrid's on the slab, corrected to the named method on a cluster that is cut from it, and so isn't independent of that hybrid's."], "members": [{"member": "AlMe₂(OiPr) monomer", "r²SCAN+rVV10": 0.57, "CCSD(T) on a cluster": 0.7, "HSE06-D3(BJ)": 0.57, "rev-vdW-DF2": 0.54, "RPBE": 0.57, "ωB97M-V": 0.68}, {"member": "AlMe₂Cl monomer", "r²SCAN+rVV10": 0.67, "CCSD(T) on a cluster": 0.85, "HSE06-D3(BJ)": 0.7, "rev-vdW-DF2": 0.65, "RPBE": 0.55, "ωB97M-V": 0.83}, {"member": "AlMe₃ monomer", "r²SCAN+rVV10": 0.49, "CCSD(T) on a cluster": 0.64, "HSE06-D3(BJ)": 0.51, "rev-vdW-DF2": 0.47, "RPBE": 0.41, "ωB97M-V": 0.62}], "agreement": {"margin": 0.03, "all methods but CCSD(T) on a cluster and RPBE": {"on_each_member's_sign": {"agree": 3, "disagree": 0}, "on_each_pair's_order": {"agree": 3, "disagree": 0}}, "all methods": {"on_each_member's_sign": {"agree": 3, "disagree": 0}, "on_each_pair's_order": {"agree": 2, "disagree": 0, "too_close_to_tell": 1}}, "HSE06-D3(BJ) against r²SCAN+rVV10": {"on_each_member's_sign": {"agree": 3, "disagree": 0}, "on_each_pair's_order": {"agree": 3, "disagree": 0}, "mean_difference": 0.0167, "mean_absolute_difference_as_percent_of_the_mean_size": 2.9, "mean_absolute_difference_in_changes_between_members_as_percent_of_their_mean_size": 16.7}, "rev-vdW-DF2 against r²SCAN+rVV10": {"on_each_member's_sign": {"agree": 3, "disagree": 0}, "on_each_pair's_order": {"agree": 3, "disagree": 0}, "mean_difference": -0.0233, "mean_absolute_difference_as_percent_of_the_mean_size": 4.0, "mean_absolute_difference_in_changes_between_members_as_percent_of_their_mean_size": 5.6}, "ωB97M-V against r²SCAN+rVV10": {"on_each_member's_sign": {"agree": 3, "disagree": 0}, "on_each_pair's_order": {"agree": 3, "disagree": 0}, "mean_difference": 0.133, "mean_absolute_difference_as_percent_of_the_mean_size": 23.1, "mean_absolute_difference_in_changes_between_members_as_percent_of_their_mean_size": 27.8}, "CCSD(T) on a cluster against r²SCAN+rVV10": {"on_each_member's_sign": {"agree": 3, "disagree": 0}, "on_each_pair's_order": {"agree": 3, "disagree": 0}, "mean_difference": 0.153, "mean_absolute_difference_as_percent_of_the_mean_size": 26.6, "mean_absolute_difference_in_changes_between_members_as_percent_of_their_mean_size": 27.8}, "RPBE against r²SCAN+rVV10": {"on_each_member's_sign": {"agree": 3, "disagree": 0}, "on_each_pair's_order": {"agree": 2, "disagree": 0, "too_close_to_tell": 1}, "mean_difference": -0.0667, "mean_absolute_difference_as_percent_of_the_mean_size": 11.6, "mean_absolute_difference_in_changes_between_members_as_percent_of_their_mean_size": 66.7}}}, {"quantity": "the saddle's energy from the gas, in eV", "methods_and_checks": ["Plane-wave PAW DFT on slabs in the DFT code, with no zero-point terms. A learned potential proposed the structures, r²SCAN+rVV10 converged them, and any other method is a single point on those. This sort of step missed our check against measurements. Against 4 measured apparent activation energies, of silanes with silica's OH and of water with Al–CH₃, with zero-point terms added, r²SCAN+rVV10 was off by 0.27 eV on average (31% of their mean size), and too low in 2. On the same structures the error was 0.26 eV (30%) in HSE06-D3(BJ), 0.28 eV (33%) in rev-vdW-DF2, 0.48 eV (56%) in RPBE. Of 5 differences over 0.3 eV between those cases, r²SCAN+rVV10 had the right sign in 3, and was off by 0.45 eV (55%) on average. One reference was measured in supercritical CO₂, and one is our slope through two measured rates. No barrier of a metal precursor, or on a nitride, was checked. As a rough test of energies, one molecule's ligand exchanges in r²SCAN+rVV10 released this share of a whole cycle's measured heat, which includes the film's condensation: 72% for Al₂O₃. RPBE has no dispersion term, so can put a state that dispersion binds, as it does a large adsorbed molecule, far too high. The methods' agreement is therefore also counted without it. A value “on a cluster” is a hybrid's on the slab, corrected to the named method on a cluster that is cut from it, and so isn't independent of that hybrid's."], "members": [{"member": "AlMe₂(OiPr) monomer", "r²SCAN+rVV10": -1.08, "CCSD(T) on a cluster": -0.89, "HSE06-D3(BJ)": -1.05, "rev-vdW-DF2": -0.9, "RPBE": 0.16, "ωB97M-V": -0.9}, {"member": "AlMe₂Cl monomer", "r²SCAN+rVV10": -0.78, "CCSD(T) on a cluster": -0.57, "HSE06-D3(BJ)": -0.79, "rev-vdW-DF2": -0.63, "RPBE": 0.05, "ωB97M-V": -0.58}, {"member": "AlMe₃ monomer", "r²SCAN+rVV10": -0.62, "CCSD(T) on a cluster": -0.43, "HSE06-D3(BJ)": -0.6, "rev-vdW-DF2": -0.46, "RPBE": 0.19, "ωB97M-V": -0.44}], "agreement": {"margin": 0.03, "all methods but CCSD(T) on a cluster and RPBE": {"on_each_member's_sign": {"agree": 3, "disagree": 0}, "on_each_pair's_order": {"agree": 3, "disagree": 0}}, "all methods": {"on_each_member's_sign": {"agree": 0, "disagree": 3}, "on_each_pair's_order": {"agree": 1, "disagree": 1, "too_close_to_tell": 1}}, "HSE06-D3(BJ) against r²SCAN+rVV10": {"on_each_member's_sign": {"agree": 3, "disagree": 0}, "on_each_pair's_order": {"agree": 3, "disagree": 0}, "mean_difference": 0.0133, "mean_absolute_difference_as_percent_of_the_mean_size": 2.4, "mean_absolute_difference_in_changes_between_members_as_percent_of_their_mean_size": 8.7}, "rev-vdW-DF2 against r²SCAN+rVV10": {"on_each_member's_sign": {"agree": 3, "disagree": 0}, "on_each_pair's_order": {"agree": 3, "disagree": 0}, "mean_difference": 0.163, "mean_absolute_difference_as_percent_of_the_mean_size": 19.8, "mean_absolute_difference_in_changes_between_members_as_percent_of_their_mean_size": 6.5}, "ωB97M-V against r²SCAN+rVV10": {"on_each_member's_sign": {"agree": 3, "disagree": 0}, "on_each_pair's_order": {"agree": 3, "disagree": 0}, "mean_difference": 0.187, "mean_absolute_difference_as_percent_of_the_mean_size": 22.6, "mean_absolute_difference_in_changes_between_members_as_percent_of_their_mean_size": 4.3}, "CCSD(T) on a cluster against r²SCAN+rVV10": {"on_each_member's_sign": {"agree": 3, "disagree": 0}, "on_each_pair's_order": {"agree": 3, "disagree": 0}, "mean_difference": 0.197, "mean_absolute_difference_as_percent_of_the_mean_size": 23.8, "mean_absolute_difference_in_changes_between_members_as_percent_of_their_mean_size": 4.3}, "RPBE against r²SCAN+rVV10": {"on_each_member's_sign": {"agree": 0, "disagree": 3}, "on_each_pair's_order": {"agree": 1, "disagree": 1, "too_close_to_tell": 1}, "mean_difference": 0.96, "mean_absolute_difference_as_percent_of_the_mean_size": 116.1, "mean_absolute_difference_in_changes_between_members_as_percent_of_their_mean_size": 93.5}}}, {"quantity": "the adsorption energy, in eV", "methods_and_checks": ["Plane-wave PAW DFT on slabs in the DFT code, with no zero-point terms. A learned potential proposed the structures, r²SCAN+rVV10 converged them, and any other method is a single point on those. This sort of step missed our check against measurements. Against 4 measured apparent activation energies, of silanes with silica's OH and of water with Al–CH₃, with zero-point terms added, r²SCAN+rVV10 was off by 0.27 eV on average (31% of their mean size), and too low in 2. On the same structures the error was 0.26 eV (30%) in HSE06-D3(BJ), 0.28 eV (33%) in rev-vdW-DF2, 0.48 eV (56%) in RPBE. Of 5 differences over 0.3 eV between those cases, r²SCAN+rVV10 had the right sign in 3, and was off by 0.45 eV (55%) on average. One reference was measured in supercritical CO₂, and one is our slope through two measured rates. No barrier of a metal precursor, or on a nitride, was checked. As a rough test of energies, one molecule's ligand exchanges in r²SCAN+rVV10 released this share of a whole cycle's measured heat, which includes the film's condensation: 72% for Al₂O₃. RPBE has no dispersion term, so can put a state that dispersion binds, as it does a large adsorbed molecule, far too high. The methods' agreement is therefore also counted without it. A value “on a cluster” is a hybrid's on the slab, corrected to the named method on a cluster that is cut from it, and so isn't independent of that hybrid's."], "members": [{"member": "AlMe₂(OiPr) monomer", "r²SCAN+rVV10": -1.65, "CCSD(T) on a cluster": -1.58, "HSE06-D3(BJ)": -1.63, "rev-vdW-DF2": -1.44, "RPBE": -0.42, "ωB97M-V": -1.59}, {"member": "AlMe₂Cl monomer", "r²SCAN+rVV10": -1.44, "CCSD(T) on a cluster": -1.42, "HSE06-D3(BJ)": -1.49, "rev-vdW-DF2": -1.27, "RPBE": -0.5, "ωB97M-V": -1.4}, {"member": "AlMe₃ monomer", "r²SCAN+rVV10": -1.11, "CCSD(T) on a cluster": -1.07, "HSE06-D3(BJ)": -1.11, "rev-vdW-DF2": -0.93, "RPBE": -0.23, "ωB97M-V": -1.06}], "agreement": {"margin": 0.03, "all methods but CCSD(T) on a cluster and RPBE": {"on_each_member's_sign": {"agree": 3, "disagree": 0}, "on_each_pair's_order": {"agree": 3, "disagree": 0}}, "all methods": {"on_each_member's_sign": {"agree": 3, "disagree": 0}, "on_each_pair's_order": {"agree": 2, "disagree": 1}}, "HSE06-D3(BJ) against r²SCAN+rVV10": {"on_each_member's_sign": {"agree": 3, "disagree": 0}, "on_each_pair's_order": {"agree": 3, "disagree": 0}, "mean_difference": -0.01, "mean_absolute_difference_as_percent_of_the_mean_size": 1.7, "mean_absolute_difference_in_changes_between_members_as_percent_of_their_mean_size": 13.0}, "rev-vdW-DF2 against r²SCAN+rVV10": {"on_each_member's_sign": {"agree": 3, "disagree": 0}, "on_each_pair's_order": {"agree": 3, "disagree": 0}, "mean_difference": 0.187, "mean_absolute_difference_as_percent_of_the_mean_size": 13.3, "mean_absolute_difference_in_changes_between_members_as_percent_of_their_mean_size": 7.4}, "ωB97M-V against r²SCAN+rVV10": {"on_each_member's_sign": {"agree": 3, "disagree": 0}, "on_each_pair's_order": {"agree": 3, "disagree": 0}, "mean_difference": 0.05, "mean_absolute_difference_as_percent_of_the_mean_size": 3.6, "mean_absolute_difference_in_changes_between_members_as_percent_of_their_mean_size": 3.7}, "CCSD(T) on a cluster against r²SCAN+rVV10": {"on_each_member's_sign": {"agree": 3, "disagree": 0}, "on_each_pair's_order": {"agree": 3, "disagree": 0}, "mean_difference": 0.0433, "mean_absolute_difference_as_percent_of_the_mean_size": 3.1, "mean_absolute_difference_in_changes_between_members_as_percent_of_their_mean_size": 9.3}, "RPBE against r²SCAN+rVV10": {"on_each_member's_sign": {"agree": 3, "disagree": 0}, "on_each_pair's_order": {"agree": 2, "disagree": 1}, "mean_difference": 1.02, "mean_absolute_difference_as_percent_of_the_mean_size": 72.6, "mean_absolute_difference_in_changes_between_members_as_percent_of_their_mean_size": 64.8}}}, {"quantity": "the reaction energy, in eV", "methods_and_checks": ["Plane-wave PAW DFT on slabs in the DFT code, with no zero-point terms. A learned potential proposed the structures, r²SCAN+rVV10 converged them, and any other method is a single point on those. This sort of step missed our check against measurements. Against 4 measured apparent activation energies, of silanes with silica's OH and of water with Al–CH₃, with zero-point terms added, r²SCAN+rVV10 was off by 0.27 eV on average (31% of their mean size), and too low in 2. On the same structures the error was 0.26 eV (30%) in HSE06-D3(BJ), 0.28 eV (33%) in rev-vdW-DF2, 0.48 eV (56%) in RPBE. Of 5 differences over 0.3 eV between those cases, r²SCAN+rVV10 had the right sign in 3, and was off by 0.45 eV (55%) on average. One reference was measured in supercritical CO₂, and one is our slope through two measured rates. No barrier of a metal precursor, or on a nitride, was checked. As a rough test of energies, one molecule's ligand exchanges in r²SCAN+rVV10 released this share of a whole cycle's measured heat, which includes the film's condensation: 72% for Al₂O₃. RPBE has no dispersion term, so can put a state that dispersion binds, as it does a large adsorbed molecule, far too high. The methods' agreement is therefore also counted without it. A value “on a cluster” is a hybrid's on the slab, corrected to the named method on a cluster that is cut from it, and so isn't independent of that hybrid's."], "members": [{"member": "AlMe₂(OiPr) monomer", "r²SCAN+rVV10": -3.2, "CCSD(T) on a cluster": -3.21, "HSE06-D3(BJ)": -3.13, "rev-vdW-DF2": -2.97, "RPBE": -2.16, "ωB97M-V": -3.14}, {"member": "AlMe₂Cl monomer", "r²SCAN+rVV10": -2.84, "CCSD(T) on a cluster": -2.85, "HSE06-D3(BJ)": -2.77, "rev-vdW-DF2": -2.61, "RPBE": -2.04, "ωB97M-V": -2.77}, {"member": "AlMe₃ monomer", "r²SCAN+rVV10": -2.74, "HSE06-D3(BJ)": -2.65, "rev-vdW-DF2": -2.52, "RPBE": -1.93, "ωB97M-V": -2.68}], "agreement": {"margin": 0.03, "all methods but CCSD(T) on a cluster and RPBE": {"on_each_member's_sign": {"agree": 3, "disagree": 0}, "on_each_pair's_order": {"agree": 3, "disagree": 0}}, "all methods": {"on_each_member's_sign": {"agree": 3, "disagree": 0}, "on_each_pair's_order": {"agree": 3, "disagree": 0}}, "HSE06-D3(BJ) against r²SCAN+rVV10": {"on_each_member's_sign": {"agree": 3, "disagree": 0}, "on_each_pair's_order": {"agree": 3, "disagree": 0}, "mean_difference": 0.0767, "mean_absolute_difference_as_percent_of_the_mean_size": 2.6, "mean_absolute_difference_in_changes_between_members_as_percent_of_their_mean_size": 4.3}, "rev-vdW-DF2 against r²SCAN+rVV10": {"on_each_member's_sign": {"agree": 3, "disagree": 0}, "on_each_pair's_order": {"agree": 3, "disagree": 0}, "mean_difference": 0.227, "mean_absolute_difference_as_percent_of_the_mean_size": 7.7, "mean_absolute_difference_in_changes_between_members_as_percent_of_their_mean_size": 2.2}, "ωB97M-V against r²SCAN+rVV10": {"on_each_member's_sign": {"agree": 3, "disagree": 0}, "on_each_pair's_order": {"agree": 3, "disagree": 0}, "mean_difference": 0.0633, "mean_absolute_difference_as_percent_of_the_mean_size": 2.2, "mean_absolute_difference_in_changes_between_members_as_percent_of_their_mean_size": 2.2}, "RPBE against r²SCAN+rVV10": {"on_each_member's_sign": {"agree": 3, "disagree": 0}, "on_each_pair's_order": {"agree": 3, "disagree": 0}, "mean_difference": 0.883, "mean_absolute_difference_as_percent_of_the_mean_size": 30.2, "mean_absolute_difference_in_changes_between_members_as_percent_of_their_mean_size": 52.2}, "CCSD(T) on a cluster against r²SCAN+rVV10": {"on_each_member's_sign": {"agree": 2, "disagree": 0}, "on_each_pair's_order": {"agree": 1, "disagree": 0}, "mean_difference": -0.01, "mean_absolute_difference_as_percent_of_the_mean_size": 0.3, "mean_absolute_difference_in_changes_between_members_as_percent_of_their_mean_size": 0.0}}}]}